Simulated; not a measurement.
{"formula": "Ti3Zn3N", "space_group": "Fd-3m", "property": "surface energy and work function", "of": {"face": "(1 1 0)", "terminations": ["Ti2Zn3N, with Zn at 1.35 Å beneath it as cut", "Zn, with 2 Ti at 0.10 Å beneath it as cut"]}, "method": {"name": "r²SCAN on a slab", "program": "dft", "known_error": "In our r²SCAN tests on four faces of Fe and Ni, work functions were 0.25 to 1.0 eV too low, and Fe's mean surface energy matched measurement; other magnets' are untested."}, "notes": ["Those differ slightly, which adds to the error of any difference between the runs, and can by itself fail a check.", "The slab was started in the crystal's magnetic order, and no other was tried at the face.", "The surface stress is rough: in our test on one face of a metal, it went from 0.8 to 1.9 N/m with the mesh and the thickness.", "The cut breaks 21.8 Ti–Ti (2.91 to 3.06 Å), 19.6 Ti–Zn (2.68 to 3.01 Å), 15.2 Zn–Zn (2.47 to 2.71 Å) and 6.5 Ti–N (2.11 Å) bonds per nm², for the two new faces together.", "The slab's two sides differ, so its energy and stress are their means, and any pair of numbers is in the order of the terminations.", "The slab is bare and stoichiometric. A learned potential (PET-OMat) chose its cut and starting positions, from which r²SCAN relaxed it, with its middle held. A reconstruction may have been missed, and no other thickness was tried."], "caution": "The crystal's structure or ground state is in some doubt; see the notes after the results.", "values": {"mean_surface_energy_J_per_m2": 2.04, "work_function_eV": [3.91, 3.92], "mean_tensile_surface_stress_averaged_over_directions_N_per_m": 1.5, "outer_atoms_move_out_from_slab_middle_A": [{"Ti": {"least": -0.18, "greatest": -0.05}, "Zn": {"least": -0.02, "greatest": 0.11}, "N": -0.2}, {"Zn": 0.02}]}, "structure": {"origin_choice": 2, "cell": {"a": 11.4}, "sites": [["Ti", "48f", 0.4445, 0.125, 0.125], ["Zn", "16c", 0, 0, 0], ["Zn", "32e", 0.2089, 0.2089, 0.2089], ["N", "16d", 0.5, 0.5, 0.5]], "relaxed_in": "r²SCAN", "starting_structure": "a calculated one from the Materials Project", "slab": {"atoms": 84, "thickness_A": 12.1, "surface_cell": {"a": 8.06, "b": 11.4, "gamma": 90.0}}}, "ground_state": {"method": "r²SCAN", "program": "dft", "energy_above_hull_meV_per_atom": 0, "magnetic_order": "antiferromagnetic", "kind_of_order_is_decided_in_this_method": false}, "notes_on_the_results": {"notes": ["The remaining notes are on the crystal's structure and ground state.", "The magnetic order is undecided, since the lowest states are too close to rank with confidence. DFT often gives a metal weak moments that the real one lacks, so this one's may not be real."]}, "run_times": {"this_property": ["The learned potential PET-OMat, first guess at the structure, which DFT may not use (28 atoms): 9 s on 4 vCPUs (Intel Xeon).", "The learned potential PET-OMat, screening and relaxations of candidate slabs, 4 runs: from 48 s (at most 96 atoms, 1 face) to 2.0 min (at most 127 atoms, 1 face) on 16 vCPUs, summing to 6.0 min.", "r²SCAN relaxation in a fixed cell, 4 runs (spin-polarised, cell with vacuum): from 2.6 min (56 atoms, 25 k-points, 5 steps) to 12 min (84 atoms, 20 k-points, 6 steps) on 16 vCPUs (AMD EPYC), summing to 28 min.", "r²SCAN single point, 7 runs (spin-polarised): from 2.3 min (56 atoms, 49 k-points, cell with vacuum) to 10 min (28 atoms, 588 k-points) on 16 vCPUs (AMD EPYC), summing to 45 min.", "r²SCAN relaxation in a fixed cell, with its SCF unconverged, 5 runs (spin-polarised, cell with vacuum): from 31 min (56 atoms, 25 k-points) to 6.9 h (84 atoms, 20 k-points, 3 steps) on 16 vCPUs (AMD EPYC), summing to 16 h.", "r²SCAN relaxation in a fixed cell (56 atoms, 25 k-points, spin-polarised, cell with vacuum, 7 steps): 97 min on 32 vCPUs (AMD EPYC).", "r²SCAN single point (28 atoms, 595 k-points, spin-polarised): 98 min on 16 vCPUs (AMD EPYC).", "r²SCAN relaxation in a fixed cell, out of memory, 2 runs (84 atoms, 20 k-points, spin-polarised, cell with vacuum): 3 to 5 s each on 32 vCPUs (AMD EPYC).", "Together these used 359 vCPU-hours.", "These runs were for 7 cuts of its faces together."]}}